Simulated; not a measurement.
{"formula": "Li2Mg2(SO4)3", "space_group": "Pbcn", "property": "point defect", "of": {"defect": "F on O's site", "site": ["O", "8d", 0.0629, 0.4535, 0.6412]}, "method": {"name": "r²SCAN supercell at one k-point, searched from several starting structures in PBEsol, corrected for its size, and set against HSE06's band edges", "program": "VASP 6.6.1, with our DFT code for the band edges and the permittivity, and pydefect 0.10.1 for the correction", "known_error": "Twenty donors' levels were 0.15 eV from measured ones on average, but the seven deeper than 0.1 eV were 0.4 off and the worst 1.4, and localised holes were up to 0.8 eV too deep; formation energies were 0.5 eV off for Schottky and Frenkel pairs, nearly all in halides, and a like calculation of neutral oxygen vacancies was 0.8 eV off."}, "notes": ["The remaining notes are on the crystal's structure and ground state.", "The gap in r²SCAN is typically 20 to 30% too narrow, by our tests."], "caution": "Some of these results are doubtful; see the notes after them.", "structure": {"cell": {"a": 12.143, "b": 8.56, "c": 8.707}, "sites": [["Li", "8d", 0.1808, 0.2146, 0.2233], ["Mg", "8d", 0.1106, 0.2542, 0.5417], ["S", "4c", 0, 0.4528, 0.25], ["S", "8d", 0.1484, 0.1049, 0.8953], ["O", "8d", 0.0353, 0.1483, 0.9305], ["O", "8d", 0.0629, 0.4535, 0.6412], ["O", "8d", 0.0786, 0.3491, 0.332], ["O", "8d", 0.16, 0.0672, 0.3925], ["O", "8d", 0.1819, 0.1671, 0.7432], ["O", "8d", 0.2226, 0.1697, 0.015]], "relaxed_in": "r²SCAN", "starting_structure": "a measured one from the Crystallography Open Database"}, "values": {"host_band_gap_eV": 7.77, "stable_charges": [1, 0, -1], "transition_levels": [{"charges": "+1/0", "above_valence_band_eV": null, "below_conduction_band_eV": null}, {"charges": "0/-1", "above_valence_band_eV": 3.88, "below_conduction_band_eV": 3.89, "kind": "hole localised at the defect"}], "formation_energy_with_fermi_level_at_valence_band_top_eV": {"+1": -1.45, "0": 1.11, "-1": 4.99}, "formation_energy_with_fermi_level_in_mid_gap_eV": 1.11, "growth_for_these_energies": {"favours_the_defect": "most", "chemical_potentials_from_elements_at_0_K_eV": {"F": -2.8, "O": -1.72}, "in_equilibrium_with": ["elemental S", "solid MgF₂ from the Materials Project", "solid Li₂S₂O₇ from the Materials Project", "solid MgS₂O₇ from the Materials Project"]}, "unpaired_electrons": {"+1": 0, "0": 1, "-1": 0}, "capture_of_a_carrier": {"charge_before": 0, "captures": "electron", "zero_phonon_line_eV": 3.89, "relaxation_energy_eV": 2.16, "mean_phonon_energy_meV": 84, "huang_rhys_factor": 25.7, "classical_barrier_to_nonradiative_capture_eV": 0.34, "emission_peak_if_radiative_eV": 1.73, "emission_width_at_300_K_eV": 1.04}}, "ground_state": {"method": "r²SCAN", "program": "our DFT code", "energy_above_hull_meV_per_atom": 0, "magnetic_order": "none"}, "notes_on_the_results": {"notes": ["Charges from +1 to −1 were calculated, in a supercell of 76 atoms whose images lie 8.6 Å apart. There, at one mean-value k-point, away from Γ, VASP relaxed 13 defect structures with PBEsol, and then, with r²SCAN, the best at each charge that the defect held. A relaxation stops, often at its first step in the second functional, once it is predicted to gain under 4 meV more in the first or 8 meV in the second, and that gain is counted. One that runs out of steps may have up to 50 meV left. The size correction (after Kumagai and Oba) uses a static permittivity of 5.2 to 5.5 by axis. Of three sites it is on the one that is lowest at a charge of +1, by 0.08 and 0.35 eV in PBEsol. Its other charges were started only there, and on another site its levels may differ. Of the six sites that O has, only three were calculated.", "Aligned by the mean electrostatic potential, HSE06's valence-band top lies 0.87 eV below r²SCAN's, and its conduction-band bottom 0.40 eV above r²SCAN's, whose gap is 6.50 eV with the supercell's settings. Unless it is said below, a deep level stays put while those edges move, so its depth changes by that edge's shift.", "The level (+1/0) isn't settled, since if the localised hole comes out too deep, it comes out too near the valence band. The crossing (+1/−1) doesn't depend on that, and lies 3.22 eV above the valence-band top. At the level (0/−1) the hole is localised on and around one S (one with 3 O neighbours). Its energy is taken from the orbital that it empties, in the distorted cell with that orbital filled, since r²SCAN would spread it out, and moves with the valence-band top from r²SCAN to HSE06.", "At a charge of +1, it has 1 S at 1.60 Å and 1 Mg at 2.26 Å, where O had 1 S at 1.46 Å and 1 Mg at 2.00 Å. At a charge of −1, it has 2 Li at 1.80 to 1.96 Å and 1 Mg at 1.91 Å, where O had 1 S at 1.46 Å and 1 Mg at 2.00 Å (of which 1 S is now 2.79 Å away), and lies 1.4 Å off the site, and one Li atom has moved 1.4 Å towards the defect's site. At a charge of 0 the defect has the localised hole. 40% of its orbital is on one S, with 46% in all on three O and 10% on one F nearby. The S's 3 bonds to O, of 1.51 to 1.54 Å, shorten by 0.05 Å. At one O, the angle between its two bonds opens from 127° to 142°. Farther out, one F at 2.79 Å moves most, by 0.63 Å.", "At a charge of 0 the defect can capture an electron from the conduction-band bottom, which frees 3.89 eV. The atoms then move, by 4.5 amu^½ Å in mass-weighted distance, and give 2.16 eV to phonons, so the emission peaks at 1.73 eV. Of that relaxation, 0.49 eV is the correction for the cell's size, mostly for the ions' polarisation beyond it. The motion and its forces are only those within the cell. By the forces that set off that motion, the phonons' mean energy is 84 meV, and so the Huang–Rhys factor is 26. That makes the band 1.00 eV wide at half its height in the cold, and 1.04 eV at 300 K. The two states' parabolas cross 0.34 eV up, which is the classical barrier to capture without light. Any error in HSE06's gap passes into these energies. Stiff modes rule the phonons' mean energy, so the Huang–Rhys factor is a lower bound. The electron is taken from its band's edge, though by this method it first traps itself in this crystal, by 1.67 eV, which would lower the zero-phonon line by as much. In our tests in GaN, this method's emission peaks were 0.15 to 0.9 eV too low.", "By this method a hole also traps itself in the perfect crystal, by 1.05 eV, so no more than the rest of its depth binds it to the defect.", "These numbers aren't settled, and are only for information. Counted from the valence-band top, the runs put the level (+1/0) at 2.56 eV.", "F₂ and O₂ are taken as no richer than at 1000 K and 1 bar, and all else is at 0 K. With the Fermi level less than 1.45 eV above the valence-band top, or less than 2.77 eV below the conduction-band bottom, its energy is below zero, so it would form until it had pushed the Fermi level back.", "The charge 0 may not be stable, since its hole moves with a band edge that may lie far beyond HSE06's. Only the nearest neighbours are listed, so longer bonds may be left out. HSE06 often makes so wide a gap too narrow, by a few tenths of an eV or, in the widest, by over 2 eV, so levels may lie further from one edge or both than is given, and one just inside the true gap may be missed. The edges' error also passes into the formation energies of charged states, and of those with a shallow or localised carrier."]}, "run_times": {"this_property": ["Our DFT code, r²SCAN single point (76 atoms, 18 k-points): 9 s on 16 vCPUs (AMD EPYC).", "Our DFT code, HSE06 single point (76 atoms, 8 k-points): 5.8 min on 32 vCPUs (Intel Xeon).", "Our DFT code, r²SCAN single point with band energies (76 atoms, 24 k-points, bands at 4 k-points): 12 s on 16 vCPUs (AMD EPYC).", "Our DFT code, r²SCAN DFPT Γ-point phonons, permittivity and Born charges with their ground state (76 atoms, 18 k-points, further k-points of its own for the field's response): 9.7 min on 16 vCPUs (Intel Xeon).", "pydefect, finite-size charge corrections, 19 runs: 2 to 9 s each on 4 vCPUs, summing to 72 s.", "Its runs, timed or not, include those on the perfect crystal, and any on an element, but not those behind its hull of competing phases."]}}